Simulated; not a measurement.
{"formula": "Sc10Sn3Te3", "space_group": "P-62m", "property": "electric field gradients and quadrupole couplings", "method": {"name": "r²SCAN", "program": "dft", "known_error": "In our tests on 74 crystals, none a known magnet or with a U, 83 quadrupole couplings lay typically 10% from the measured ones, but small ones can be far off, and in four salts with nearly degenerate d orbitals Fe's Mössbauer splittings were mostly 1.6 to 3 times too large."}, "notes": ["The gradients are for atoms at rest. Vzz is the tensor's principal value of largest size. A coupling is the size of eQVzz/h, for the isotope's tabulated quadrupole moment Q (Stone, IAEA, INDC(NDS)-0833, 2021). A site's number counts its element's sites in the structure's order.", "Spin–orbit coupling is left out, which can move the gradients at and beside Sn and Te. In our tests it moved some heavy elements' by next to nothing, and Bi's in Bi₂Se₃ by over half.", "The gradients are those of the magnetic state, whose order, uneven filling of the orbitals or slight distortion can give a site a gradient or an asymmetry that the structure's symmetry forbids. Where it makes a site's atoms differ, the largest is given. An NQR line leaves out the hyperfine field of that order, which would split it.", "The remaining notes are on the crystal's structure and ground state.", "r²SCAN can give a metal moments that are too large, or that the real one lacks, and can choose the wrong order."], "caution": "Some of these results are doubtful; see the notes after them.", "structure": {"cell": {"a": 8.479, "c": 5.924}, "sites": [["Sc", "3f", 0.2451, 0, 0], ["Sc", "3g", 0.7534, 0, 0.5], ["Sc", "4h", "1/3", "2/3", 0.2499], ["Sn", "3f", 0.613, 0, 0], ["Te", "3g", 0.3855, 0, 0.5]], "relaxed_in": "r²SCAN", "starting_structure": "a calculated one from the Alexandria database"}, "values": {"sites": {"Sc1": {"Vzz_1e21_V_per_m2": -3.45, "asymmetry": 0.97, "Vzz_axis": "at right angles to c (towards a neighbouring Sn)", "isotope": "45Sc", "quadrupole_coupling_size_MHz": 18.3, "highest_NQR_line_MHz": 3.54}, "Sc2": {"Vzz_1e21_V_per_m2": 0.74, "asymmetry": 0.97, "isotope": "45Sc", "quadrupole_coupling_size_MHz": 3.95, "highest_NQR_line_MHz": 0.761}, "Sc3": {"Vzz_1e21_V_per_m2": -0.31, "asymmetry": 0.0, "Vzz_axis": "along c (towards a neighbouring Sc)", "isotope": "45Sc", "quadrupole_coupling_size_MHz": 1.63, "highest_NQR_line_MHz": 0.35}, "Sn": {"Vzz_1e21_V_per_m2": 8.91, "asymmetry": 0.41}, "Te": {"Vzz_1e21_V_per_m2": 3.05, "asymmetry": 0.46}}}, "ground_state": {"method": "r²SCAN", "program": "dft", "energy_above_hull_meV_per_atom": 36, "magnetic_order": "ferromagnetic"}, "notes_on_the_results": {"notes": ["At Sn and Te, a coarser mesh of k-points may change the gradient by up to a quarter, or by 0.04 × 10²¹ V/m² where it is small.", "Where the asymmetry is near 1, Vzz's sign and axis say little."]}, "run_times": {"this_property": ["r²SCAN single point with electric field gradients, 2 runs (16 atoms, spin-polarised): 40 s (324 k-points) and 97 s (704 k-points) on 16 vCPUs (AMD EPYC)."]}}